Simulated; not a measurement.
{"formula": "Ba2RuPdGa6", "space_group": "R-3m", "property": "optical response and colour of a metal", "method": {"name": "r²SCAN", "program": "dft", "known_error": "In our tests on 21 metals, its reflectance near 633 nm missed the measured one by 4 percentage points in the median, but by 19 to 28 in copper, TiN and AuAl₂, and in an earlier test by 38 in VN."}, "notes": ["The spectrum is that of independent particles, without local fields or spin–orbit coupling. The free electrons' damping isn't calculated, but taken as 0.1 eV. The transitions between bands are smeared by 0.1 eV, and their lifetimes, which would smooth peaks and dips, are left out.", "A reflectance is a flat surface's at normal incidence, and the colour is that of its mirror reflection in daylight. They and ε are means over polarisations. The film is free-standing and has that mean ε, and the sunlight is AM1.5G. The sphere is far smaller than the wavelength, and a value for a range is a mean over photon energy. The dip is the lowest clear local minimum from 390 to 750 nm, and its place is only rough.", "The lowest plasmon is taken as the first energy at which ε₁ rises through zero with an ε₂ under 2, or under 5 if that zero is sharp. The strongest peak of energy loss can lie far higher. Over 8 eV ε₁ often grazes zero, so the plasmon can be many eV wide, and another zero could have counted. Its energy hasn't been tested against measurement."], "values": {"unscreened_plasma_energy_of_free_electrons_eV": 2.71, "least_unscreened_plasma_energy_over_polarisations_eV": 2.47, "polarisation_of_plasmon_and_onset": "across c", "lowest_plasmon_eV": 11.87, "interband_onset_eV": null, "reflectance_percent": {"450 nm": 52, "550 nm": 51, "633 nm": 48, "650 nm": 48}, "permittivity_at_633_nm": {"ε1": 4.3, "ε2": 15}, "dip_in_reflectance": {"wavelength_nm": 660, "reflectance_percent": 48}, "interband_ε2": {"0.5 eV": 61, "0.75 eV": 49, "1 eV": 28, "1.25 eV": 25, "1.5 eV": 22, "2 eV": 16, "3 eV": 15, "5 eV": 5.9}, "colour_CIELAB": {"L*": 76, "a*": -1, "b*": -1, "C*": 2}, "sunlight_absorbed_by_an_opaque_piece_percent": 45, "daylight_through_a_10_nm_film_percent": 25, "width_of_hyperbolic_range_eV": 0.0, "absorption_of_a_small_sphere_in_water_um2_per_um3": {"400 to 700 nm": 15, "700 to 1350 nm": 6.2}, "mean_interband_ε2_from_800_to_2500_nm": 36}, "structure": {"cell": {"a": 6.612, "c": 17.692}, "sites": [["Ba", "6c", 0, 0, 0.2104], ["Ru", "3a", 0, 0, 0], ["Pd", "3b", 0, 0, 0.5], ["Ga", "18h", 0.1374, 0.8626, 0.6127]], "relaxed_in": "r²SCAN", "starting_structure": "a calculated one from the Alexandria database"}, "ground_state": {"method": "r²SCAN", "program": "dft", "energy_above_hull_meV_per_atom": 50, "magnetic_order": "none"}, "notes_on_the_results": {"notes": ["The free electrons' plasma energy is 2.71 eV (2.8 across c and 2.5 along c). The plasmon is given for light polarised across c, where the crystal conducts best. That polarisation's ε₁ first rises through zero at 0.40 eV, but with an ε₂ of 60 that is too damped to count as a plasmon. The lowest zero that is sharp, or has little loss, is the plasmon at 11.87 eV.", "For light polarised across c, the ε₂ of the transitions between bands is already over 1 at 0.3 eV, the lowest energy that is looked at, so no onset is given. A clear window, in which it stays under 1 just above the plasmon, is looked for only where the plasmon lies under 5 eV.", "At 633 nm, by axis, ε is 8.6 + 16i across c and −4.3 + 15i along c. Depending on the polarisation, it reflects 45% across c and 55% along c, a contrast of 11 points by the unrounded values.", "The absorption of a small sphere of it in water has no strong, clear peak between 0.5 and 5 eV, but rises to 86 μm² per μm³ by 5 eV. The sphere's plasmon needs ε₁ near −3.5 and a small ε₂.", "From 1.06 eV to 2.71 eV, ε₁ is negative for one polarisation and positive for another, and that is the widest of several such stretches. But to count as hyperbolic it has to be larger in size than ε₂ in both, and no such range is 0.05 eV wide. Within that stretch it comes nearest at 1.84 eV, where ε is 6.1 + 14i across c and −6.0 + 17i along c."]}, "run_times": {"this_property": ["r²SCAN single point with independent-particle optics (10 atoms, 320 k-points, 151 bands, k·p interpolation between the k-points): 80 s on 4 vCPUs (AMD EPYC)."]}}